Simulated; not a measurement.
{"formula": "C8H13N2O5P", "space_group": "Pc", "property": "band gap under pressure", "method": {"name": "r²SCAN+rVV10, from cells of slightly less and more volume with the shape and atoms relaxed, at 0 K", "program": "dft", "known_error": "In our tests of r²SCAN on nine mostly stiff crystals without moments, the gap's dE/d ln V was on average 1.0 eV from the measured one and its dE/dP 7 meV per GPa, though a soft crystal's error per GPa can be many times that."}, "notes": ["Its molecules, chains or layers are only weakly bound to one another, so the modulus, and any slope per GPa, is rough.", "The remaining notes are on the crystal's structure and ground state.", "The gap in r²SCAN+rVV10 is typically 20 to 30% too narrow, by our tests."], "caution": "Some of these results are doubtful; see the notes after them.", "values": {"gap_slope_with_pressure_meV_per_GPa": -113, "gap_slope_with_log_volume_eV": 1.81, "least_direct_gap_slope_with_log_volume_eV": 0.92, "hydrostatic_bulk_modulus_GPa": 16.0}, "structure": {"cell": {"a": 4.38, "b": 13.688, "c": 9.273, "beta": 113.52}, "sites": [["C", "2a", 0, 0.0186, 0], ["C", "2a", 0.023, 0.3987, 0.3413], ["C", "2a", 0.0252, 0.198, 0.9799], ["C", "2a", 0.2006, 0.1058, 0.9795], ["C", "2a", 0.3347, 0.3664, 0.8025], ["C", "2a", 0.6365, 0.3146, 0.9089], ["C", "2a", 0.8306, 0.4095, 0.1678], ["C", "2a", 0.8615, 0.3351, 0.0604], ["H", "2a", 0.2305, 0.0993, 0.8682], ["H", "2a", 0.1721, 0.3168, 0.7125], ["H", "2a", 0.2027, 0.3985, 0.8686], ["H", "2a", 0.2881, 0.4115, 0.3728], ["H", "2a", 0.3218, 0.1954, 0.2919], ["H", "2a", 0.4471, 0.1085, 0.0757], ["H", "2a", 0.4048, 0.4263, 0.7435], ["H", "2a", 0.6242, 0.1895, 0.7613], ["H", "2a", 0.753, 0.017, 0.9037], ["H", "2a", 0.783, 0.1451, 0.5688], ["H", "2a", 0.9302, 0.4516, 0.4018], ["H", "2a", 0.9712, 0.0259, 0.1112], ["H", "2a", 0.997, 0.3248, 0.3792], ["P", "2a", 0.1851, 0.0982, 0.4976], ["O", "2a", 0.1861, 0.1146, 0.3369], ["O", "2a", 0.3753, 0.255, 0.2324], ["O", "2a", 0.5323, 0.1049, 0.6297], ["O", "2a", 0.634, 0.4766, 0.1109], ["O", "2a", 0.9541, 0.1746, 0.5326], ["N", "2a", 0.0984, 0.2609, 0.0984], ["N", "2a", 0.7429, 0.2303, 0.8649]], "relaxed_in": "r²SCAN+rVV10", "starting_structure": "a measured one from the Crystallography Open Database"}, "ground_state": {"method": "r²SCAN+rVV10", "program": "dft", "energy_above_hull_meV_per_atom": 235, "band_gap_eV": 3.48, "magnetic_order": "none"}, "notes_on_the_results": {"notes": ["With 2% less and more volume (steps of 0.02 in ln V), and the shape and atoms relaxed, the pressure changes by +0.35 and −0.29 GPa, which is a bulk modulus of 16.0 GPa. Each 1% of volume changes a by 0.32%, b by 0.23% and c by 0.37%, and the angles too.", "The r²SCAN+rVV10 gap changes by −36 meV when squeezed and by +36 meV when stretched, so dE/d ln V is 1.81 eV and dE/dP is −112.8 meV per GPa.", "The least direct gap changes by −19 meV when squeezed and by +18 meV when stretched, so its dE/d ln V is 0.92 eV and its dE/dP is −57.5 meV per GPa.", "A slope of under 1 eV in the volume is within the method's error, so even its sign is unsure.", "The remaining notes are on the crystal's structure and ground state.", "Its volume ends 5% smaller than in the measured structure from which it began. The calculation leaves out thermal and zero-point expansion."]}, "run_times": {"this_property": ["r²SCAN+rVV10 relaxation in a fixed cell, 9 runs (58 atoms, 84 k-points): from 49 s (2 steps) to 3.6 min (10 steps) on 16 vCPUs, summing to 15 min.", "r²SCAN+rVV10 single point with band energies, 3 runs (58 atoms, bands at 33 k-points): from 12 s (16 k-points) to 33 s (20 k-points) on 16 vCPUs, summing to 74 s.", "Together these used 4.2 vCPU-hours."]}}